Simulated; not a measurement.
{"formula": "Ra3PI2", "space_group": "C2/m", "property": "electric field gradients and quadrupole couplings", "method": {"name": "r²SCAN+rVV10", "program": "dft", "known_error": "In our tests on 74 crystals, 83 quadrupole couplings of various elements lay typically 10% from the measured ones, and within 25% four times in five, though small ones can be far off."}, "notes": ["The gradients are for atoms at rest. Vzz is the tensor's principal value of largest size. A coupling is the size of eQVzz/h, for the isotope's tabulated quadrupole moment Q (Stone, IAEA, INDC(NDS)-0833, 2021). A site's number counts its element's sites in the structure's order.", "Spin–orbit coupling is left out, which can move the gradients at and beside I. In our tests it moved some heavy elements' by next to nothing, and Bi's in Bi₂Se₃ by over half.", "We haven't compared a gradient at Ra1 and Ra2 with measurement, so the known error doesn't cover it.", "The remaining notes are on the crystal's structure and ground state.", "Nearly all the compounds of Ra from which the hull is built are copies of like elements' compounds, so a missing competing phase is likelier than usual."], "caution": "Some of these results are doubtful; see the notes after them.", "values": {"sites": {"Ra1": {"Vzz_1e21_V_per_m2": 12.7, "asymmetry": 0.86}, "Ra2": {"Vzz_1e21_V_per_m2": 12.8, "asymmetry": 0.9}, "P": {"Vzz_1e21_V_per_m2": 0.31, "asymmetry": 0.11}, "I1": {"Vzz_1e21_V_per_m2": 1.21, "asymmetry": 0.03, "Vzz_axis": "at 84° to its shortest bond (to Ra)", "isotope": "127I", "quadrupole_coupling_size_MHz": 20.2, "highest_NQR_line_MHz": 6.06}, "I2": {"Vzz_1e21_V_per_m2": -2.5, "asymmetry": 0.29, "Vzz_axis": "at 23° to its shortest bond (to Ra)", "isotope": "127I", "quadrupole_coupling_size_MHz": 41.6, "highest_NQR_line_MHz": 12.3}, "I3": {"Vzz_1e21_V_per_m2": 1.56, "asymmetry": 0.86, "Vzz_axis": "at 65° to its shortest bond (to Ra)", "isotope": "127I", "quadrupole_coupling_size_MHz": 26.0, "highest_NQR_line_MHz": 7.04}}}, "structure": {"cell": {"a": 8.541, "b": 14.737, "c": 8.804, "beta": 108.75}, "sites": [["Ra", "4i", 0.2904, 0, 0.7875], ["Ra", "8j", 0.2455, 0.3193, 0.7806], ["P", "4g", 0, 0.3318, 0], ["I", "2a", 0, 0, 0], ["I", "2d", 0, 0.5, 0.5], ["I", "4h", 0, 0.1557, 0.5]], "relaxed_in": "r²SCAN+rVV10", "starting_structure": "a guess, made by putting other elements into another crystal's structure, with its cell estimated from like compounds, by learned potentials and a fit to DFT's volumes"}, "ground_state": {"method": "r²SCAN+rVV10", "program": "dft", "energy_above_hull_meV_per_atom": 25, "magnetic_order": "none"}, "notes_on_the_results": {"notes": ["At I1, a coarser mesh of k-points changes the gradient by 8%.", "At I3, a coarser mesh of k-points changes the gradient by 5%.", "By Löwdin's projections, I1's p orbital along the axis of Vzz holds 1.74 electrons, and the two across it 1.72 each on average; I2's p orbital along the axis of Vzz holds 1.75 electrons, and the two across it 1.75 each on average; I3's p orbital along the axis of Vzz holds 1.74 electrons, and the two across it 1.75 each on average. These counts move charge from anions to cations, so they compare only between sites with like neighbours, and to about 0.03 electron. In our tests an imbalance of under 0.2 electron followed the gradient poorly.", "At Ra1, Ra2 and P, a coarser mesh of k-points may change the gradient by up to a quarter, or by 0.04 × 10²¹ V/m² where it is small.", "Where the asymmetry is near 1, Vzz's sign and axis say little."]}, "run_times": {"this_property": ["r²SCAN+rVV10 single point with electric field gradients, 2 runs (12 atoms): 36 s (192 k-points) and 91 s (448 k-points) on 16 vCPUs (Intel Xeon).", "r²SCAN+rVV10 single point (12 atoms, 192 k-points): 67 s on 16 vCPUs (Intel Xeon).", "Together these used 52 vCPU-minutes."]}}